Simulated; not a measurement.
{"formula": "Sc4RhZn3", "space_group": "P4/mmm", "property": "optical response and colour of a metal", "method": {"name": "r²SCAN", "program": "dft", "known_error": "In our tests on 21 metals, its reflectance near 633 nm missed the measured one by 4 percentage points in the median, but by 19 to 28 in copper, TiN and AuAl₂, and in an earlier test by 38 in VN."}, "notes": ["The spectrum is that of independent particles, without local fields or spin–orbit coupling. The free electrons' damping isn't calculated, but taken as 0.1 eV. The transitions between bands are smeared by 0.1 eV, and their lifetimes, which would smooth peaks and dips, are left out.", "A reflectance is a flat surface's at normal incidence, and the colour is that of its mirror reflection in daylight. They and ε are means over polarisations. The film is free-standing and has that mean ε, and the sunlight is AM1.5G. The sphere is far smaller than the wavelength, and a value for a range is a mean over photon energy.", "The lowest plasmon is taken as the first energy at which ε₁ rises through zero with an ε₂ under 2, or under 5 if that zero is sharp. The strongest peak of energy loss can lie far higher. Over 8 eV ε₁ often grazes zero, so the plasmon can be many eV wide, and another zero could have counted. Its energy hasn't been tested against measurement."], "structure": {"cell": {"a": 3.288, "c": 13.296}, "sites": [["Sc", "2g", 0, 0, 0.1178], ["Sc", "2g", 0, 0, 0.3723], ["Rh", "1c", 0.5, 0.5, 0], ["Zn", "1d", 0.5, 0.5, 0.5], ["Zn", "2h", 0.5, 0.5, 0.2464]], "relaxed_in": "r²SCAN", "starting_structure": "a guess, made by putting other elements into a known structure and scaling its cell"}, "values": {"unscreened_plasma_energy_of_free_electrons_eV": 4.71, "least_unscreened_plasma_energy_over_polarisations_eV": 4.34, "polarisation_of_plasmon_and_onset": "across c", "lowest_plasmon_eV": 13.14, "interband_onset_eV": null, "reflectance_percent": {"450 nm": 42, "550 nm": 45, "633 nm": 50, "650 nm": 52}, "permittivity_at_633_nm": {"ε1": -1.5, "ε2": 14}, "interband_ε2": {"0.5 eV": 20, "0.75 eV": 12, "1 eV": 10, "1.25 eV": 16, "1.5 eV": 18, "2 eV": 13, "3 eV": 10, "5 eV": 9.8}, "plasmonic_quality_−ε1/ε2_at_633_nm": 0.11, "colour_CIELAB": {"L*": 73, "a*": 2, "b*": 4, "C*": 4}, "sunlight_absorbed_by_an_opaque_piece_percent": 47, "daylight_through_a_10_nm_film_percent": 34, "width_of_hyperbolic_range_eV": 0.0, "absorption_of_a_small_sphere_in_water_um2_per_um3": {"400 to 700 nm": 19, "700 to 1350 nm": 7.9}, "mean_interband_ε2_from_800_to_2500_nm": 14}, "ground_state": {"method": "r²SCAN", "program": "dft", "energy_above_hull_meV_per_atom": 8, "magnetic_order": "none"}, "notes_on_the_results": {"notes": ["The free electrons' plasma energy is 4.71 eV (4.9 across c and 4.3 along c). The plasmon is given for light polarised across c, where the crystal conducts best. That polarisation's ε₁ first rises through zero at 1.37 eV, but with an ε₂ of 14 that is too damped to count as a plasmon. The lowest zero that is sharp, or has little loss, is the plasmon at 13.14 eV.", "Up to 8 eV, the mean ε₂ of the transitions between bands has local peaks of 19 at 1.6 eV and 12 at 4.1 eV. For light polarised across c, the ε₂ of the transitions between bands is already over 1 at 0.3 eV, the lowest energy that is looked at, so no onset is given. A clear window, in which it stays under 1 just above the plasmon, is looked for only where the plasmon lies under 5 eV.", "At 633 nm, depending on the polarisation, it reflects 49% across c and 52% along c, a contrast of 3 points.", "The absorption of a small sphere of it in water has no strong, clear peak between 0.5 and 5 eV, but rises to 51 μm² per μm³ by 5 eV. The sphere's plasmon needs ε₁ near −3.5 and a small ε₂.", "From 2.05 eV to 2.70 eV, ε₁ is negative for one polarisation and positive for another, and that is the widest of several such stretches. But to count as hyperbolic it has to be larger in size than ε₂ in both, and no such range is 0.05 eV wide. Within that stretch it comes nearest at 2.13 eV, where ε is 0.83 + 12i across c and −0.90 + 14i along c."]}, "run_times": {"this_property": ["r²SCAN single point with independent-particle optics (8 atoms, 392 k-points, 120 bands, k·p interpolation between the k-points): 2.0 min on 4 vCPUs (Intel Xeon)."]}}